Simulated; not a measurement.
{"formula": "CaCl2F2", "space_group": "C2/m", "property": "refractive index and optical absorption", "method": {"name": "r²SCAN+rVV10 by independent particles, moved to HSE06's gap, without excitons, local fields, phonons or spin–orbit coupling", "program": "dft", "known_error": "In our tests on 54 crystals with direct gaps over 1.2 eV, it missed the refractive index measured below the gap by 3% on average, while Abbe numbers were about a quarter too high, and absorption near the edge was often only half the measured."}, "notes": ["Local fields would lower the index and the absorption most for light polarised perpendicular to its layers. In our tests on four layered semiconductors, that index less the one within the layers was 0.2 to 0.6 too high, so a large birefringence may be half the real one, and a small one many times too small or of the wrong sign.", "The onsets rest on HSE06's gap, which is too narrow in such halides, and leave out excitons, which lower a real edge and so take back part of that error. In our tests on five, that gap lay from 1.5 eV under the measured edge of absorption to 0.3 above it.", "Coordinates of k are in the reciprocal axes of the conventional cell.", "The remaining notes are on the crystal's structure and ground state.", "The gap of a halide in r²SCAN+rVV10 is typically 25 to 35% too narrow, by our tests."], "caution": "Some of these results are doubtful; see the notes after them.", "structure": {"cell": {"a": 6.397, "b": 3.678, "c": 8.191, "beta": 97.96}, "sites": [["Ca", "2a", 0, 0, 0], ["Cl", "4i", 0.0923, 0, 0.6098], ["F", "4i", 0.3156, 0, 0.8957]], "relaxed_in": "r²SCAN+rVV10", "starting_structure": "a calculated one from the Alexandria database"}, "values": {"refractive_index_at_long_wavelengths": 1.65, "electronic_permittivity": 2.72, "refractive_index_at_589_nm": 1.67, "refractive_index_at_589_nm_by_polarisation": {"along b": 1.52, "at 27° from a": 1.54, "at 35° from c": 1.92}, "birefringence_at_long_wavelengths": 0.362, "birefringence_at_589_nm": 0.392, "abbe_number": 43, "onset_of_direct_absorption_at_1_per_μm_eV": 4.95, "onset_above_band_gap_eV": 0.69, "onset_of_direct_absorption_at_10_per_μm_eV": 6.63, "direct_absorption_at_589_nm_per_μm": 0, "efficiency_of_an_ideal_solar_cell_0.5_μm_thick_by_direct_absorption_percent": 0.0}, "ground_state": {"method": "r²SCAN+rVV10", "program": "dft", "energy_above_hull_meV_per_atom": 114, "magnetic_order": "none"}, "notes_on_the_results": {"notes": ["Every transition is moved up by 1.27 eV, which makes the least direct gap 4.27 eV, as in HSE06. That is also its band gap, to within 0.02 eV.", "The transition across r²SCAN+rVV10's least direct gap, at the zone-boundary point k = (0, 0, 0.5), is weak: its Kane energy 2|p|²/m is 0.02 eV, as a mean over polarisations. The first transition at that point whose mean Kane energy is 1 eV or more lies 2.35 eV higher.", "Direct absorption that is under 1 per μm, but can still matter in a thick piece, begins at the least direct gap of 4.27 eV.", "Some polarisation reaches 1 per μm at 4.34 eV, but from 4.42 to 4.89 eV none does, and only at 5.07 eV do they all. The first polarisation lies along b and the last nearly perpendicular to the ab plane, 90° apart. In between, the strongest absorption falls back to 0.23 per μm, at 4.79 eV.", "Up to 11 eV, the mean ε₂, smoothed by 0.1 eV, has 5 peaks, of which the lowest in energy and the most prominent are 0.24 at 5.1 eV, 6.4 at 6.9 eV, 2.2 at 9.1 eV and 6.3 at 10.1 eV.", "A weaker band lies below the main absorption, and the onset at 1 per μm may be either's."]}, "run_times": {"this_property": ["HSE06 single point with band energies (5 atoms, 108 k-points, bands at 5 k-points): 13 s on 16 vCPUs (Intel Xeon).", "r²SCAN+rVV10 single point with independent-particle optics (5 atoms, 192 k-points, 96-point k-mesh for the optics, 44 bands, k·p interpolation between the k-points): 54 s on 4 vCPUs (Intel Xeon).", "r²SCAN+rVV10 single point with independent-particle optics (5 atoms, 192 k-points, 1 k-point for the optics, 15 empty bands): 18 s on 4 vCPUs (Intel Xeon).", "Together these used 8.3 vCPU-minutes."]}}